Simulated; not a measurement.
{"formula": "LaGe5", "space_group": "Immm", "property": "surface energy and work function", "of": {"face": "(0 1 1)", "termination": "half a plane of La, with Ge at 0.69 Å beneath it as cut"}, "method": {"name": "r²SCAN on a slab", "program": "dft", "known_error": "In our r²SCAN tests, work functions were 0.2 eV too low on average and up to 0.7 (37 faces of 16 crystals), and five elements' mean surface energies within 21% of measurement; compounds' are untested."}, "notes": ["The surface stress is rough: in our test on one face of a metal, it went from 0.8 to 1.9 N/m with the mesh and the thickness.", "The cut leaves half of one plane on each side, and a face that ends in a whole plane can have very different values.", "The cut breaks 29.5 La–Ge (3.17 to 3.53 Å), 8.4 Ge–Ge (2.61 Å) and 4.2 La–La (3.98 Å) bonds per nm², for the two new faces together.", "The slab is bare and stoichiometric. A learned potential (PET-OMat) chose its cut and starting positions, from which r²SCAN relaxed it. A reconstruction may have been missed, and no other thickness was tried."], "caution": "Some of these results are doubtful; see the notes after them.", "structure": {"cell": {"a": 3.981, "b": 6.33, "c": 10.085}, "sites": [["La", "2a", 0, 0, 0], ["Ge", "2d", 0.5, 0, 0.5], ["Ge", "8l", 0, 0.1979, 0.3268]], "relaxed_in": "r²SCAN", "starting_structure": "a calculated one from the Materials Project", "slab": {"atoms": 36, "thickness_A": 16.1, "surface_cell": {"a": 6.28, "b": 7.96, "gamma": 108.5}}}, "values": {"surface_energy_J_per_m2": 0.85, "work_function_eV": 2.84, "tensile_surface_stress_averaged_over_directions_N_per_m": 0.4, "outer_atoms_move_out_from_slab_middle_A": {"La": -0.37}}, "ground_state": {"method": "r²SCAN", "program": "dft", "energy_above_hull_meV_per_atom": 117, "magnetic_order": "none"}, "notes_on_the_results": {"notes": ["Relaxing moves Ge atoms by up to 1.2 Å, so the values are of a face that has rearranged, and may no longer end as it was cut.", "Another cut of this face gives 0.85 J/m², as the mean of its two sides."]}, "run_times": {"this_property": ["The learned potential PET-OMat, first guess at the structure, which DFT may not use (6 atoms): 13 s on 4 vCPUs (AMD EPYC).", "The learned potential PET-OMat, screening and relaxations of candidate slabs, 3 runs (at most 112 atoms): from 33 s (1 face) to 3.8 min (13 faces) on 16 vCPUs, summing to 5.0 min.", "r²SCAN relaxation in a fixed cell, 5 runs (cell with vacuum): from 18 s (18 atoms, 60 k-points, 5 steps) to 93 s (36 atoms, 30 k-points, 8 steps) on 16 vCPUs (AMD EPYC), summing to 5.2 min.", "r²SCAN single point, 10 runs: from 13 s (6 atoms, 2,106 k-points) to 86 s (36 atoms, 63 k-points, cell with vacuum) on 16 vCPUs (AMD EPYC), summing to 6.8 min.", "Together these used 4.5 vCPU-hours.", "These runs were for 5 cuts of its faces together."]}}